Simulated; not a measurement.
{"formula": "La2MgSnO6", "space_group": "P2_1/c", "property": "Bader charges", "method": {"name": "r²SCAN, with Bader's analysis of the density", "program": "our DFT code", "known_error": "In our tests on over 100 crystals, our DFT code's and VASP's mean charges of an element differed by 0.01 e in the median, and by about 0.3 e at most, in perchlorates, where our DFT code's match a calculation with all the electrons."}, "notes": ["A Bader charge is not an oxidation state: in a salt it's usually smaller, and in an alloy it also counts how the atoms share the space.", "Our own script averages the atoms' charges, and gives any maximum of the density on a bond between two like atoms of a non-metal or metalloid to those atoms.", "The values leave out spin–orbit coupling.", "The remaining notes are on the crystal's structure and ground state.", "The gap in r²SCAN is typically 20 to 30% too narrow, by our tests."], "caution": "The crystal's structure or ground state is in some doubt; see the notes after the results.", "structure": {"cell": {"a": 5.64, "b": 5.732, "c": 9.804, "beta": 124.98}, "sites": [["La", "4e", 0.2389, 0.0412, 0.7496], ["Mg", "2a", 0, 0, 0], ["Sn", "2d", 0.5, 0, 0.5], ["O", "4e", 0.1613, 0.2066, 0.4519], ["O", "4e", 0.245, 0.7097, 0.4507], ["O", "4e", 0.3426, 0.0268, 0.2516]], "relaxed_in": "r²SCAN", "starting_structure": "a calculated one from the Materials Project"}, "values": {"mean_charges_e": {"La": 2.15, "Mg": 1.76, "Sn": 2.52, "O": -1.43}, "mean_basin_volumes_Å3": {"La": 17.9, "Mg": 4.5, "Sn": 9.5, "O": 13.3}}, "ground_state": {"method": "r²SCAN", "program": "our DFT code", "energy_above_hull_meV_per_atom": 0, "magnetic_order": "none"}, "notes_on_the_results": {"notes": ["The remaining notes are on the crystal's structure and ground state.", "Learned potentials relaxed some other structures of this formula and put them higher, and DFT didn't calculate them, so one may still be lower."]}, "run_times": {"this_property": ["Our DFT code, r²SCAN single point with Bader charges (20 atoms, 150 k-points): 14 s on 16 vCPUs (AMD EPYC)."]}}